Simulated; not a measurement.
{"formula": "Sr2IrZn3Ga4", "space_group": "P-4m2", "property": "orbital make-up of the electronic states", "method": {"name": "r²SCAN, with Löwdin's projections of the states", "program": "our DFT code", "known_error": "In our tests on 61 crystals, our DFT code and VASP agreed within 0.05 eV on a centre and 1 point on a share nine times in ten, but another choice of orbitals often changes a share by 10 to 60% of itself, and typically moves a centre by 0.1 eV, or by 0.3 for an early metal's d and 0.7 for a metal's p."}, "notes": ["Our DFT code projects the states on free atoms' orbitals, made orthogonal by Löwdin's method, and our own script averages over energy, so counts and shares are approximate.", "A shell's centre is the mean energy of the middle 80% of its filled states, over all its element's atoms, and its marks are the means around their 10% and 90% points. Its count includes its share of the bonds, so a formally empty shell has one too.", "In our tests against measurement (in arXiv:1505.05245 and arXiv:2007.11150), r²SCAN put the d states of Zn and Cd 1.6 to 3.2 eV too high.", "Energies are from the Fermi level, and states are counted down to −12 eV, or −17 for Zn 3d, Ga 4s and Ga 4p. A shell may have gaps between its marks, so its centre is a mean and needn't be a level. Weight in a distant band can pull a mark far out, and the centre too.", "Densities of states are of both spins, and are converged to about 5%, except beside narrow peaks and in dips. Those at the Fermi level are averaged over about 0.1 eV, so beside a steep edge they take in its tail.", "The rest of the states lies in shells that aren't named, such as most elements' outer s, or in no orbital, as between the atoms. Most metals' empty p shells aren't projected on, so their neighbours' counts and shares take in part of that weight.", "The empty d shell of Sr is projected on for the shares, and not for the counts.", "The d shell of Sr is wide enough to take in part of the neighbours' states, so its weight at the Fermi level can be too high.", "These states are calculated without spin–orbit coupling, which would split Ir 5d."], "values": {"filled_shells": {"Ir 5d": {"electrons_per_atom": 8.2, "centre_eV": -2.5, "lower_mark_eV": -4.2, "upper_mark_eV": -1.0}, "Zn 3d": {"electrons_per_atom": 9.9, "centre_eV": -7.62, "lower_mark_eV": -8.0, "upper_mark_eV": -7.3}, "Ga 4s": {"electrons_per_atom": 1.4, "centre_eV": -6.45, "lower_mark_eV": -9.1, "upper_mark_eV": -2.2}, "Ga 4p": {"electrons_per_atom": 2.8, "centre_eV": -2.75, "lower_mark_eV": -6.8, "upper_mark_eV": -0.5}}, "states_at_the_fermi_level_per_eV_per_atom": 0.45, "mean_states_per_eV_per_atom_in_ranges_from_the_fermi_level": {"−1.5 to 0 eV": 0.46, "−0.3 to 0 eV": 0.39, "0 to 0.3 eV": 0.44, "0 to 1.5 eV": 0.36}, "shares_at_the_fermi_level_percent": {"Ga 4p": 41, "Sr 4d": 22, "Ir 5d": 19, "Ga 4s": 5, "Zn 3d": 1, "the rest": 11}, "states_at_the_fermi_level_per_eV_per_atom_of_its_element": {"Sr 4d": 0.5, "Ir 5d": 0.87, "Zn 3d": 0.014, "Ga 4s": 0.056, "Ga 4p": 0.46}}, "structure": {"cell": {"a": 4.291, "c": 10.743}, "sites": [["Sr", "2g", 0, 0.5, 0.2477], ["Ir", "1a", 0, 0, 0], ["Zn", "1b", 0.5, 0.5, 0], ["Zn", "2g", 0, 0.5, 0.635], ["Ga", "1c", 0.5, 0.5, 0.5], ["Ga", "1d", 0, 0, 0.5], ["Ga", "2g", 0, 0.5, 0.8767]], "relaxed_in": "r²SCAN", "starting_structure": "a calculated one from the Alexandria database"}, "ground_state": {"method": "r²SCAN", "program": "our DFT code", "energy_above_hull_meV_per_atom": 60, "magnetic_order": "none"}, "notes_on_the_results": {"notes": ["Within 1.5 eV of the Fermi level the density of states, per eV and atom and averaged over about 0.1 eV, is highest (0.57) at −1.35 eV. Within 1.5 eV of the Fermi level it is lowest (0.26) at +1.45 eV."]}, "run_times": {"this_property": ["Our DFT code, r²SCAN single point with density of states, 2 runs (10 atoms, 256 k-points, 1,350-point k-mesh for the density of states): 28 to 41 s each on 16 vCPUs (AMD EPYC).", "Of these, the runs added for the analysis of the shells (methods run: r²SCAN) used 11 vCPU-minutes.", "Of these, the runs added for the analysis of the Fermi level (methods run: r²SCAN) used 7.5 vCPU-minutes.", "A calculation may also rest on runs that weren't added for it."]}}